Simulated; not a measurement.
{"formula": "Li2SnSe3", "space_group": "Cc", "property": "surface energy and band edges", "of": {"face": "(1 1 0)", "terminations": ["Li, with Se at 0.31 Å and Li at 1.05 Å beneath it as cut", "Se, with Li at 0.36 Å beneath it as cut"]}, "method": {"name": "r²SCAN+rVV10 on a slab", "program": "dft"}, "notes": ["The cut breaks 9.9 Li–Se (2.49 to 2.67 Å) bonds per nm², for the two new faces together.", "The slab's two sides differ, so its energy and stress are their means, and any pair of numbers is in the order of the terminations.", "The slab is bare and stoichiometric. A learned potential (PET-OMat) chose its cut.", "The values leave out spin–orbit coupling.", "The remaining notes are on the crystal's structure and ground state.", "The gap in r²SCAN+rVV10 is typically 20 to 30% too narrow, by our tests."], "caution": "Some of these results are doubtful; see the notes after them.", "structure": {"cell": {"a": 12.522, "b": 7.21, "c": 7.826, "beta": 120.98}, "sites": [["Li", "4a", 0, 0.0658, 0], ["Li", "4a", 0.1739, 0.4123, 0.5264], ["Sn", "4a", 0.3172, 0.0852, -0.0068], ["Se", "4a", 0.1235, 0.0972, 0.3746], ["Se", "4a", 0.2921, 0.4174, 0.897], ["Se", "4a", 0.4575, 0.0797, 0.3828]], "relaxed_in": "r²SCAN+rVV10", "starting_structure": "a measured one from the Crystallography Open Database", "slab": {"atoms": 36, "thickness_A": 18.0, "surface_cell": {"a": 7.22, "b": 7.83, "gamma": 116.5}}}, "values": {"mean_surface_energy_J_per_m2": null, "ionisation_energy_eV": null, "electron_affinity_eV": null}, "ground_state": {"method": "r²SCAN+rVV10", "program": "dft", "energy_above_hull_meV_per_atom": 0, "magnetic_order": "none"}, "notes_on_the_results": {"notes": ["As cut, the slab has an electric field inside, from a polar cut or from charge that passes between its sides, and it wasn't relaxed. Another termination of this face needn't have one. Such a field tilts a slab's levels, and makes its energy depend on its thickness. So its figures are unreliable, and none is given as a value."], "on_the_method": {"known_error": "None applies, since it gives no value."}}, "run_times": {"this_property": ["The learned potential PET-OMat, first guess at the structure, which DFT may not use (12 atoms): 10 s on 4 vCPUs (Intel Xeon).", "The learned potential PET-OMat, screening and relaxations of candidate slabs, 6 runs (at most 128 atoms): from 67 s (1 face) to 5.7 min (14 faces) on 16 vCPUs (AMD EPYC), summing to 12 min.", "r²SCAN+rVV10 single point, 37 runs: from 9 s (24 atoms, 24 k-points) to 4.2 min (72 atoms, 35 k-points, cell with vacuum) on 16 vCPUs, summing to 45 min.", "r²SCAN+rVV10 single point, 9 runs: from 17 s (12 atoms, 45 k-points) to 45 s (24 atoms, 30 k-points) on 4 vCPUs, summing to 3.5 min.", "r²SCAN+rVV10 relaxation in a fixed cell, 4 runs (9 k-points, cell with vacuum): from 26 s (24 atoms, 6 steps) to 61 s (36 atoms, 10 steps) on 16 vCPUs (AMD EPYC), summing to 2.5 min.", "r²SCAN+rVV10 single point with band energies, 2 runs (36 atoms, 9 k-points, bands at 20 k-points, cell with vacuum): 42 to 43 s each on 16 vCPUs (AMD EPYC).", "r²SCAN+rVV10 single point with band energies, 2 runs (12 atoms, bands at 1 k-point): 13 s (3×3×3 k-mesh) and 15 s (36 k-points) on 4 vCPUs (AMD EPYC).", "HSE06 single point, 3 runs: from 23 s (12 atoms, 36 k-points) to 36 s (24 atoms, 4 k-points, cell with vacuum) on 16 vCPUs (AMD EPYC), summing to 89 s.", "Together these used 17 vCPU-hours.", "These runs were for 13 cuts of its faces together."]}}